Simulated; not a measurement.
{"formula": "K3SmAs2S8", "space_group": "C2/c", "property": "the f ion's valence, multiplet and levels, and the gap that they leave", "method": {"name": "the Hubbard-I limit, starting from the crystal as relaxed in r²SCAN+rVV10", "program": "Elk 10.2.4; Quantum ESPRESSO 7.5 for the free ion's tabulated level and orbital", "run_in": "PBEsol", "as_run": ["Hubbard-I limit, from all-electron PBEsol without spin in Elk, with Sm's 4f electrons held in its core. The model omits their mixing with the bands, and their crystal field. The count is changed on every Sm at once, so a dilute one's levels may differ."], "by_quantity": ["effective moment of the f ion: the free ion's multiplets, at 300 K", "position of the lowest empty 4f level, valence of the f ion: Hubbard-I limit"], "in_general": "All-electron PBEsol holds the f electrons in the core. Half an electron more or fewer gives the energy to gain or lose one. The free ion's multiplets are added, scaled to the lanthanides' measured spectra and ionisation energies (NIST). Mixing, crystal field and relaxation are left out. The loss energy is within 0.4 eV of EuO's and Ce₂O₃'s measured gaps, the gain energy 1 eV under Eu₂O₃'s (arXiv:1203.6771, cond-mat/0503667). Elk gives the crystal's levels, Quantum ESPRESSO the free ion's level and orbital, and TRIQS its multiplets. Our own scripts integrate the orbital's repulsion, add these up and choose the valence.", "caveats": ["PBEsol puts the filled bands too high.", "The f level, and any gap that it sets, moves by about 0.3 eV with the size of the sphere in which the f electrons are held.", "Our PAW files hold the 4f electrons of Sm in the core, as those of a trivalent ion, so its 4f moments and levels are left out unless a method treats that shell by name."]}, "notes": ["Hubbard-I limit, from all-electron PBEsol without spin in Elk, with Sm's 4f electrons held in its core. The model omits their mixing with the bands, and their crystal field. The count is changed on every Sm at once, so a dilute one's levels may differ."], "values": {"f_ion's_valence_in_the_Hubbard-I_limit": 3, "energy_to_lift_an_f_electron_into_the_empty_bands_in_the_Hubbard-I_limit_in_eV": 6.7, "energy_to_bring_an_electron_from_the_filled_bands_into_the_f_shell_in_the_Hubbard-I_limit_in_eV": 2.3, "gap_in_the_Hubbard-I_limit_where_it_is_zero_or_a_4f_level_sets_it_in_eV": null, "PBEsol_gap_of_the_bands_other_than_f_at_the_valence_in_the_Hubbard-I_limit_in_eV": 1.6, "free_f_ion's_effective_moment_at_300_K_in_μB": 1.6}, "structure": {"cell": {"a": 10.365, "b": 18.595, "c": 8.753, "beta": 116.46}, "sites": [["K", "4a", 0, 0, 0], ["K", "4e", 0, 0.2362, 0.25], ["K", "4e", 0, 0.4957, 0.25], ["Sm", "4e", 0, 0.7435, 0.25], ["As", "8f", 0.219, 0.3785, 0.1047], ["S", "8f", 0.0118, 0.3576, 0.5161], ["S", "8f", 0.1833, 0.1755, 0.6488], ["S", "8f", 0.2005, 0.1714, 0.0618], ["S", "8f", 0.2456, 0.0085, 0.872]], "relaxed_in": "r²SCAN+rVV10", "starting_structure": "a measured one from the Crystallography Open Database"}, "notes_on_the_results": {"notes": ["Sm is trivalent here, with five 4f electrons. For each Sm, it would cost 6.7 eV to lift one into the empty bands and 2.3 eV to bring one in from the filled bands.", "With trivalent Sm, the other bands have a gap of 1.6 eV, which PBEsol usually makes 1 to 2 eV too small. PBEsol puts the filled bands too high. With Eu³⁺ filling the cells of 15 hosts, the cost of gaining an electron came out 0.2 to 2 eV under the peak of its charge-transfer absorption in them (Dorenbos, J. Mater. Chem. C 11, 8129, 2023), and least so beside Ti, V or S. The 4f levels lie outside that gap, though they may lie just inside the true one.", "Before rounding, the two costs add up to 9.0 eV. Of that, 1.6 eV is the bands' gap, and −0.3 eV comes from Hund's rules and spin–orbit coupling. The other 7.7 eV is mostly the screened repulsion U between evenly spread 4f electrons, and partly the Fermi level's shift as the other bands fill or empty.", "The free ion's ground multiplet is ⁶H5/2, with g = 0.30 and a saturated moment of 0.7 μB, and the next lies 135 meV higher. Its effective moment at 300 K is 1.6 μB, against 0.9 from that multiplet alone.", "Leaving the ion in an excited multiplet gives further strong peaks, which cost up to 2.7 eV more in photoemission, and up to 3.5 eV more in inverse photoemission."]}, "run_times": {"this_calculation": ["Elk, PBEsol all-electron ground state with f electrons in the core, 3 runs (28 atoms): 25 to 26 min each on 16 vCPUs (Intel Xeon), summing to 75 min."]}}